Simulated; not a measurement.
{"what": "Modifying a surface, as before an etch: OH replaced by Cl, on hydroxylated monoclinic HfO₂(001), with 7.6 bridging OH per nm²", "coverage": "6 exchanges in the cell, which is 5.7 per nm², or 3/2 for each (1×1) cell of the unreconstructed face", "series": "The coverage changes, through 1, 2, 4, 6 and 8 in the cell.", "method": "Plane-wave PAW DFT in our DFT code, with a smooth cutoff centred on 570 eV, a Γ-centred 2×2 mesh, a dipole correction, and Gaussian smearing of 0.02 eV, extrapolated to zero. Slabs and gases were relaxed in r²SCAN+rVV10. RPBE, rev-vdW-DF2 and HSE06 are single points on the r²SCAN+rVV10 structures and lattice, and of those only rev-vdW-DF2 has dispersion. The cell keeps the untreated lattice, so a modified layer can be strained. Energies have no zero-point, thermal or spin–orbit terms, and none is a barrier. Each slab's energy had a search for lower electronic states, spin-polarised ones included (a lighter one in HSE06). Each gas is the lowest of a few shapes, in each functional's own lowest spin, which needn't be the measured ground state.", "starting_surface": "Hf₃₂H₁₆O₇₂, over 105.5 Å². The slab was cut from the bulk crystal, with 4 trilayers, of which the lowest is held. Water was split on it, at places that were sought with the learned potential PET-MAD and ranked in r²SCAN+rVV10. Its back has the same ending, which is held too.", "search": "Basin hopping with short anneals, on the learned potentials PET-MAD-XS and PET-MAD-S (1.6), which have no spin, tried 10,155 structures, with the added atoms on the surface, in its bonds and beneath it. The lowest structures on like materials and with other added elements were also tried here, first on a learned potential. The surface's own atoms could move, but none was added or lost beyond the exchange, which fixes only the net composition. A structure didn't count if a molecule had come off (but for a hydride that hydrogen bonds hold), if two like added atoms had bonded, if one lay among the held atoms, or if it stood over 6 Å above the starting top. DFT calculated 16 of them and relaxed 10, with PET-MAD-S choosing the optimiser's steps. The lowest in this cell needn't be the real surface's form, nor one that it can reach.", "known_errors": "This surface's values haven't been checked against measurements. On elemental metals, r²SCAN+rVV10 overbound 14 measured adatoms by a mean 12% of their bonds (0.41 eV), and RPBE erred by 5%. Against nine measured enthalpies of reactions among main-group gases, the bare electronic energies were off by a mean 2% (0.16 eV) in r²SCAN+rVV10, 8% in RPBE, 5% in rev-vdW-DF2 and 2% in HSE06. Against four of tungsten's fluorides, which also lack spin–orbit coupling, r²SCAN+rVV10 overbound by a mean 7% (0.9 eV). Removal energies haven't been checked against measurements, and aren't etch rates. They can jump by several eV between coverages, with how well the hole heals. Of about 1,600 whose remaining atoms another calculation also reached, a fifth were over 10% lower with the rest in its lowest known form. RPBE's removal energies can be far below the others'. In one test each on Si, TiN and HfO₂, relaxing the slabs in RPBE at its own volume raised them by 1, 5 and 19% (up to 0.65 eV), which closed under a fifth of that difference. A second search, twice as hard and from another seed, ended over 0.05 eV a cell above or below the first in 3 of 78 plain overlayers, and in 33 of 76 rebuilt layers. Those 33 differed by a median 3% of the mean reaction energy (0.04 eV), and four by over 10%. On the same structures and one k-point, VASP differed from our DFT code by a mean 0.7% in both 173 reaction energies (0.01 eV) and 100 removal energies (0.03 eV).", "lowest_structure_in_r²SCAN+rVV10": "The added atoms lie on the surface, and break none of its back bonds.", "reaction_energies_eV (negative is downhill)": [{"reaction": "OH(surface) + HCl(g) → Cl(surface) + H₂O(g)", "mean_from_the_starting_surface": {"r²SCAN+rVV10": 0.08, "RPBE": 0.06, "rev-vdW-DF2": 0.07, "HSE06": 0.07}, "methods_on_its_sign": "they agree", "mean_from_4_to_6_in_the_cell": {"r²SCAN+rVV10": 0.2, "RPBE": 0.3, "rev-vdW-DF2": 0.2, "HSE06": 0.26}}, {"reaction": "OH(surface) + 1/2 Cl₂(g) → Cl(surface) + 1/2 O₂(g) + 1/2 H₂(g)", "mean_from_the_starting_surface": {"r²SCAN+rVV10": 1.6, "RPBE": 1.52, "rev-vdW-DF2": 1.64, "HSE06": 1.71}, "methods_on_its_sign": "they agree"}], "taking_off_an_atom": {"about": "The energy to take one atom of the surface into the gas, alone or with ligands from within 5 Å. PET-MAD-S ranked up to 12 unlike atoms that have enough within that reach, mostly with only their own and the nearest others, and DFT relaxed what the easiest of those left behind. That had no further search, so each value is an upper bound on its reaction's energy in this cell. A lone atom was taken from a modified site. Bonds and moves are net changes, since a like atom can drop into the hole. Only these products were tried.", "from_this_surface": [{"leaves_as": "HfCl₄(g)", "its_unpaired_electrons_in_r²SCAN+rVV10": 0, "energy_eV": {"r²SCAN+rVV10": 4.17, "RPBE": 0.76, "rev-vdW-DF2": 3.42, "HSE06": 2.56}, "methods_on_the_sign": "they agree", "bonds_cut": {"Hf–Cl": 6, "Hf–O": 4}, "net_bonds_gained_by_the_rest": {"Hf–O": 1, "Hf–Cl": 1}, "its_ligands": "It had 2 of its 4 ligands, but by the net change it left 1 of those behind, and took 3 from other atoms.", "atoms_tried": 6, "largest_move_of_the_rest_Å": 1.89}]}, "the_modified_layer": {"about": "All in r²SCAN+rVV10, as means over each group. For the surface's own atoms, two numbers are the values before and after the modification. Bonds are judged by distance. A back bond joins two of the starting surface's atoms, other than H and terminal groups, and counts as broken once it's 25% longer or another atom has gone into it. ICOHP (more negative for a stronger covalent bond, and not a bond energy) and the bond order ICOBI come from our DFT code's own, still provisional projection, and compare only between bonds of the same elements. Bader's charges are left out where their basins are in doubt. Löwdin's depend on the projection, and show only trends.", "added_atoms": [{"atoms": "4 Cl, bonded to 2 Hf", "height_over_those_Å": 1.85, "Bader_charge_e": -0.68, "Löwdin_charge_e": -0.28, "Cl–Hf": {"length_Å": 2.6, "range_Å": [2.46, 2.78], "ICOHP_eV": -3.4, "ICOBI": 0.5}}, {"atoms": "2 Cl, bonded to 1 Hf", "height_over_those_Å": 2.41, "Bader_charge_e": -0.67, "Löwdin_charge_e": -0.37, "Cl–Hf": {"length_Å": 2.426, "ICOHP_eV": -4.98, "ICOBI": 0.84}}], "lowest_and_highest_added_atom_over_the_starting_top_Å": [-0.2, 0.81], "mean_distance_to_the_nearest_like_added_atom_Å": {"Cl": 3.43}, "the_surface's_atoms": [{"atoms": "6 Hf, bonded to 1 Cl of the added atoms", "rise_Å": -0.09, "Bader_charge_e": [2.71, 2.67], "change_of_Löwdin_charge_e": -0.09, "back_bonds_an_atom": {"before": 6.7, "kept": 5.3, "lost_in_the_exchange": 1.3}, "kept_back_bonds": {"to": "O", "length_Å": [2.142, 2.106], "ICOHP_eV": [-4.53, -4.95], "ICOBI": [0.552, 0.598]}}, {"atoms": "2 Hf, bonded to 2 Cl of the added atoms", "rise_Å": -0.02, "Bader_charge_e": [2.69, 2.62], "change_of_Löwdin_charge_e": -0.12, "back_bonds_an_atom": {"before": 6.0, "kept": 4.0, "lost_in_the_exchange": 2.0}, "kept_back_bonds": {"to": "O", "length_Å": [2.117, 2.061], "ICOHP_eV": [-4.7, -5.44], "ICOBI": [0.562, 0.689]}}], "broken_back_bonds_in_the_cell": 0}, "levels_eV": {"about": "The edges are the highest filled and lowest empty levels on the mesh, from the vacuum over the top face. The whole slab's are often states of its untreated back. They are a thin slab's, which may be surface states, and aren't the bulk's ionisation energy or electron affinity.", "edges": {"r²SCAN+rVV10": {"before": {"whole_slab": [-7.09, -2.26]}, "after": {"whole_slab": [-7.78, -3.74]}}, "HSE06": {"before": {"whole_slab": [-7.82, -1.85]}, "after": {"whole_slab": [-8.41, -3.35]}}}, "rise_of_the_vacuum_level_over_the_held_atoms'_potential": {"r²SCAN+rVV10": 1.44, "RPBE": 1.45, "rev-vdW-DF2": 1.35, "HSE06": 1.45}}, "other_structures": {"others_that_r²SCAN+rVV10_relaxed_to_within_0.01_to_0.2_eV_a_cell": 4, "some_with_other_sites_or_bonds (which needn't be the next lowest)": [{"r²SCAN+rVV10_energy_above_this_one_eV_a_cell": 0.2, "added_atoms": "3 Cl bonded to 1 Hf; 3 Cl bonded to 2 Hf. Broken bonds of the surface's own: 0. New ones: 1."}, {"r²SCAN+rVV10_energy_above_this_one_eV_a_cell": 0.33, "added_atoms": "4 Cl bonded to 2 Hf; 2 Cl bonded to 1 Hf. Broken bonds of the surface's own: 3. New ones: 1."}]}, "structure": {"about": "Relaxed in r²SCAN+rVV10, in Cartesian Å, and without its 79 deepest atoms.", "cell": [[10.179, 0.0, 0.0], [0.0, 10.368, 0.0], [0.0, 0.0, 31.0]], "added": ["Cl 9.44 5.36 14.28", "Cl 4.24 5.22 14.28", "Cl 8.13 9.12 13.58", "Cl 3.05 9.09 13.57", "Cl 2.85 1.98 13.28", "Cl 7.97 2.02 13.28"], "others": ["H 7.39 6.45 13.63", "H 2.23 6.39 13.61", "O 7.39 6.45 12.66", "O 2.29 6.44 12.64", "O 0.60 9.61 11.97", "O 5.70 9.62 11.96", "O 0.61 4.34 11.91", "O 5.72 4.36 11.90", "Hf 9.11 5.41 11.87", "Hf 4.02 5.40 11.87", "Hf 9.08 0.12 11.78", "Hf 3.99 0.13 11.77", "Hf 6.73 8.01 11.45", "Hf 1.65 8.00 11.45", "Hf 1.58 2.83 11.30", "Hf 6.67 2.84 11.29", "O 5.01 6.98 11.20", "O 10.10 6.97 11.18", "O 5.04 1.71 11.11", "O 10.14 1.70 11.10", "O 3.24 3.92 10.53", "O 8.33 3.93 10.53", "O 8.34 9.09 10.49", "O 3.24 9.09 10.48", "O 7.83 1.20 10.23", "O 2.74 1.20 10.23", "O 7.84 6.44 10.19", "O 2.75 6.44 10.19", "O 0.96 8.56 9.47"]}, "run_times": ["r²SCAN+rVV10 relaxation of the starting surface in our DFT code, with other functionals' single points (120 atoms): 681 s on 16 vCPUs (AMD EPYC).", "r²SCAN+rVV10 relaxations of a gas in our DFT code, with other functionals' single points, 6 runs (2 to 5 atoms): 29 to 800 s each on 8 vCPUs (AMD EPYC).", "relaxations with the treatment undone, on the learned potential PET-MAD-S (1.6): 225 s on 16 vCPUs (AMD EPYC).", "HSE06 single points in our DFT code, from r²SCAN+rVV10's states, 2 runs (114 to 120 atoms): 62 to 85 s each on one H200.", "basin hopping on the learned potentials PET-MAD-XS and PET-MAD-S (1.6), 2 runs (114 atoms): 1,271 to 2,047 s each on 16 vCPUs (AMD EPYC, Intel Xeon).", "r²SCAN+rVV10 relaxations of a coverage's candidates in our DFT code, with other functionals' single points (114 atoms): 2,909 s on 16 vCPUs (AMD EPYC).", "relaxations with a learned potential, and not DFT, 2 runs (114 atoms): 2 s each on one shared H100.", "r²SCAN+rVV10 relaxations of the surfaces that products leave behind, in our DFT code, with other functionals' single points (109 atoms): 975 s on 16 vCPUs (Intel Xeon)."]}